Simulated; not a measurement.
{"formula": "BaLa5Te8", "space_group": "I-4", "property": "surface energy and work function", "of": {"face": "(1 1 0)", "terminations": ["half a plane of Ba, with Te at 0.71 Å beneath it as cut", "half a plane of Ba, with Te at 0.71 Å beneath it as cut"]}, "method": {"name": "r²SCAN+rVV10 on a slab", "program": "dft", "known_error": "In our r²SCAN tests, work functions were 0.2 eV too low on average and up to 0.7 (37 faces of 16 crystals), and five elements' mean surface energies within 21% of measurement; compounds' are untested."}, "notes": ["The surface stress is rough: in our test on one face of a metal, it went from 0.8 to 1.9 N/m with the mesh and the thickness.", "The cut leaves half of one plane on each side, and a face that ends in a whole plane can have very different values.", "The cut breaks 11.9 La–Te (3.29 to 3.50 Å) and 5.9 Ba–Te (3.38 to 3.54 Å) bonds per nm², for the two new faces together.", "The slab's two sides end in the same planes, but their atoms may lie differently, so its energy and stress are their means, and any pair of numbers has one for each.", "The slab is bare and stoichiometric. A learned potential (PET-OMat) chose its cut and starting positions, from which r²SCAN+rVV10 relaxed it, with its middle held. A reconstruction may have been missed, and no other thickness was tried.", "The values leave out spin–orbit coupling."], "structure": {"cell": {"a": 9.775, "c": 9.727}, "sites": [["Ba", "2a", 0, 0, 0], ["La", "2c", 0, 0.5, 0.25], ["La", "8g", 0.1271, 0.2514, 0.6278], ["Te", "8g", 0.0752, 0.1781, 0.3072], ["Te", "8g", 0.0784, 0.3333, 0.9497]], "relaxed_in": "r²SCAN+rVV10", "starting_structure": "a calculated one from the Alexandria database", "slab": {"atoms": 56, "thickness_A": 13.8, "surface_cell": {"a": 8.45, "b": 16.14, "gamma": 99.8}}}, "values": {"mean_surface_energy_J_per_m2": 0.69, "work_function_eV": [2.46, 2.42], "mean_tensile_surface_stress_averaged_over_directions_N_per_m": 0.3, "outer_atoms_move_out_from_slab_middle_A": [{"Ba": -0.11}, {"Ba": -0.11}]}, "ground_state": {"method": "r²SCAN+rVV10", "program": "dft", "energy_above_hull_meV_per_atom": 5, "magnetic_order": "none"}, "notes_on_the_results": {"notes": ["Another cut of this face gives 0.7 J/m², as the mean of its two sides.", "The remaining notes are on the crystal's structure and ground state.", "The ground state's Fermi level lies about 0.3 eV above a gap of about 1.5 eV, with 1 electron between them for every 14 atoms."]}, "run_times": {"this_property": ["The learned potential PET-OMat, first guess at the structure, which DFT may not use (14 atoms): 9 s on 4 vCPUs (AMD EPYC).", "The learned potential PET-OMat, screening and relaxations of candidate slabs, 3 runs (at most 112 atoms): from 49 s (1 face) to 3.9 min (12 faces) on 16 vCPUs (Intel Xeon), summing to 5.8 min.", "r²SCAN+rVV10 relaxation in a fixed cell (42 atoms, 16 k-points, cell with vacuum, 5 steps): 10 min on 16 vCPUs (Intel Xeon).", "r²SCAN+rVV10 single point (42 atoms, 36 k-points, cell with vacuum): 2.4 min on 16 vCPUs (AMD EPYC).", "r²SCAN+rVV10 single point (14 atoms, 504 k-points): 7 s on one H100 GPU.", "r²SCAN+rVV10 relaxation in a fixed cell, 6 runs (cell with vacuum): from 83 s (42 atoms, 16 k-points, 4 steps) to 5.5 min (42 atoms, 16 k-points, 11 steps) on 16 vCPUs, summing to 19 min.", "r²SCAN+rVV10 single point, 9 runs: from 72 s (14 atoms, 490 k-points) to 14 min (56 atoms, 28 k-points, cell with vacuum) on 16 vCPUs, summing to 38 min.", "Together these used 20 vCPU-hours and 7 s of an H100.", "These runs were for 7 cuts of its faces together."]}}